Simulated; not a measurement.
{"formula": "In5GaCl8", "space_group": "F-43m", "property": "effective masses", "method": {"name": "r²SCAN+rVV10 without spin–orbit coupling or phonons, as the bare bands' conductivity masses, averaged over each edge's carriers at 300 K", "program": "The DFT code and BoltzTraP2 26.3.1", "known_error": "In our tests against HSE06 with spin–orbit coupling, r²SCAN's mean masses were 8% off for the electrons of 12 semiconductors and 13% off for the holes of nine, which were mostly too light."}, "notes": ["The distance to the next band is the least at one k-point, among the states within 0.1 eV of the edge.", "Spin–orbit coupling on its heavy atoms can change the masses markedly.", "The remaining notes are on the crystal's structure and ground state.", "The gap of a halide in r²SCAN+rVV10 is typically 25 to 35% too narrow, by our tests."], "structure": {"cell": {"a": 12.394}, "sites": [["In", "4a", 0, 0, 0], ["In", "16e", 0.6235, 0.6235, 0.6235], ["Ga", "4c", 0.25, 0.25, 0.25], ["Cl", "16e", 0.3515, 0.3515, 0.3515], ["Cl", "16e", 0.8577, 0.8577, 0.8577]], "relaxed_in": "r²SCAN+rVV10", "starting_structure": "a calculated one from the Alexandria database"}, "values": {"electron_mass_mₑ": 1.6, "electron_density_of_states_mass_mₑ": 3.5, "effective_density_of_conduction_states_at_300_K_per_cm3": 1.6e+20, "conduction_bottom_at": "L", "distance_to_the_next_conduction_band_eV": 0.21, "hole_mass_mₑ": 2.6, "hole_density_of_states_mass_mₑ": 6.9, "effective_density_of_valence_states_at_300_K_per_cm3": 4.6e+20, "valence_top_at": "W", "distance_to_the_next_valence_band_eV": 0.0}, "ground_state": {"method": "r²SCAN+rVV10", "program": "dft", "energy_above_hull_meV_per_atom": 71, "magnetic_order": "none"}, "run_times": {"this_property": ["r²SCAN+rVV10 single point with band energies (14 atoms, 3×3×3 k-mesh, bands at 10 k-points): 21 s on 4 vCPUs (Intel Xeon).", "r²SCAN+rVV10 single point with band energies, 4 runs (14 atoms, 3×3×3 k-mesh): from 29 s (bands at 95 k-points) to 72 s (bands at 320 k-points) on 16 vCPUs (Intel Xeon), summing to 3.3 min.", "BoltzTraP2, band interpolation and Boltzmann transport (14 atoms, 7 bands, 142 irreducible k-points): 3 s on 4 vCPUs (AMD EPYC).", "Together these used 54 vCPU-minutes."]}}